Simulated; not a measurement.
{"formula": "Ni2Rh2IrPt2", "space_group": "C2/m", "property": "Mössbauer parameters", "of": {"nucleus": "193Ir"}, "method": {"name": "r²SCAN", "program": "dft", "known_error": "These runs use the DFT code's usual PAW data, as the ground state did."}, "notes": ["The hyperfine field rests on the calculated magnetic order, leaves out its orbital and dipolar parts, which can be as large, and isn't given as a value. It has hardly been tested at this nucleus, and may be several times off.", "Spin–orbit coupling is left out, which can move the gradients at and beside Ir and Pt. In our tests it moved some heavy elements' by next to nothing, and Bi's in Bi₂Se₃ by over half.", "The gradients are those of the magnetic state, whose order, uneven filling of the orbitals or slight distortion can give a site a gradient or an asymmetry that the structure's symmetry forbids.", "Where the asymmetry is near 1, the signs and Vzz's axis say little.", "The remaining notes are on the crystal's structure and ground state.", "r²SCAN can give a metal moments that are too large, or that the real one lacks, and can choose the wrong order."], "values": {"sites": {"Ir": {"isomer_shift_mm_per_s": 0.49, "quadrupole_splitting_mm_per_s": -0.52, "Vzz_1e21_V_per_m2": -3.05, "asymmetry": 0.84, "Vzz_axis": "at 26° to its shortest bond (to Ni)", "contact_hyperfine_field_T": null}}}, "structure": {"cell": {"a": 8.473, "b": 3.762, "c": 6.009, "beta": 97.55}, "sites": [["Ni", "4i", 0.2839, 0, 0.8683], ["Rh", "4i", 0.4297, 0, 0.2759], ["Ir", "2a", 0, 0, 0], ["Pt", "4i", 0.1456, 0, 0.4174]], "relaxed_in": "r²SCAN", "starting_structure": "a calculated one from the Alexandria database"}, "ground_state": {"method": "r²SCAN", "program": "dft", "energy_above_hull_meV_per_atom": 80, "magnetic_order": "ferromagnetic"}, "notes_on_the_results": {"notes": ["The parameters are for atoms at rest. Velocities are for the γ ray of 73 keV. The splitting has the sign of eQVzz, for the ground level's tabulated quadrupole moment Q of +751 mb (Stone, IAEA, INDC(NDS)-0833, 2021).", "At Ir the calculation gives a contact hyperfine field of −40.7 T, counted as positive along the crystal's net spin moment.", "By Löwdin's projections in the DFT code, Ir's d orbitals hold 7.92 electrons, and dxy + dx²−y² − (dxz + dyz)/2 − dz² is −0.02, with z along the axis of Vzz. These counts move charge from anions to cations, so they compare only between sites with like neighbours, and to about 0.03 electron. A positive imbalance makes Vzz more positive, but uneven p orbitals, which aren't counted, often outweigh it.", "The isomer shift is against Ir metal, from the density at the nucleus by a straight line that is fitted to the measured shifts of 7 sites. So few sites make the known error itself unsure, and five of them are complex ions, which we calculated in salts of our own choice."]}, "run_times": {"this_property": ["r²SCAN single point with electric field gradients (7 atoms, 4,224 k-points, spin-polarised): 1.7 min on 16 vCPUs (Intel Xeon).", "r²SCAN single point with electric field gradients on a coarser k-mesh as a check (7 atoms, 2,160 k-points, spin-polarised): 77 s on 16 vCPUs (Intel Xeon).", "r²SCAN single point (7 atoms, 960 k-points, spin-polarised): 64 s on 16 vCPUs (Intel Xeon).", "Together these used 65 vCPU-minutes."]}}